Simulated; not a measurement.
{"formula": "Ti6NbIr5", "space_group": "Cmmm", "property": "Bader charges", "method": {"name": "r²SCAN, with Bader's analysis of the density", "program": "our DFT code", "known_error": "In our tests on over 100 crystals, our DFT code's and VASP's mean charges of an element differed by 0.01 e in the median, and by about 0.3 e at most, in perchlorates, where our DFT code's match a calculation with all the electrons."}, "notes": ["Sites are numbered by element in the order of the structure's list, and are given only where an element's atoms differ by 0.05 e or more.", "A Bader charge is not an oxidation state: in a salt it's usually smaller, and in an alloy it also counts how the atoms share the space.", "Our own script averages the atoms' charges, and gives any maximum of the density on a bond between two like atoms of a non-metal or metalloid to those atoms.", "Electrons between the atoms, as in an electride, count as an atom's unless the density has a maximum there.", "The values leave out spin–orbit coupling."], "caution": "The crystal's structure or ground state is in some doubt; see the notes after the results.", "values": {"mean_charges_e": {"Ti": 1.45, "Nb": -0.08, "Ir": -1.73}, "charges_of_unlike_sites_e": {"Ti1": 1.4, "Ti2": 1.48, "Ir1": -1.81, "Ir2": -1.92, "Ir3": -1.49}, "mean_basin_volumes_Å3": {"Ti": 9.2, "Nb": 16.9, "Ir": 21.8}}, "structure": {"cell": {"a": 4.331, "b": 12.996, "c": 6.433}, "sites": [["Ti", "4k", 0, 0, 0.2478], ["Ti", "8n", 0, 0.3333, 0.2471], ["Nb", "2b", 0.5, 0, 0], ["Ir", "2c", 0.5, 0, 0.5], ["Ir", "4i", 0, 0.1696, 0], ["Ir", "4j", 0, 0.1671, 0.5]], "relaxed_in": "r²SCAN", "starting_structure": "a calculated one from the Alexandria database"}, "ground_state": {"method": "r²SCAN", "program": "our DFT code", "energy_above_hull_meV_per_atom": 10, "magnetic_order": "none"}, "notes_on_the_results": {"notes": ["The remaining notes are on the crystal's structure and ground state.", "The crystal lies 10 meV per atom above another structure of this formula, one built by analogy with a form of Ti₆NbRh₅, in space group Immm."]}, "run_times": {"this_property": ["Our DFT code, r²SCAN single point with Bader charges (12 atoms, 480 k-points): 70 s on 4 vCPUs (Intel Xeon)."]}}